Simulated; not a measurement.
{"material": "7 layers of H-MoTe₂, stacked as AbA BcB CaC AbA BcB CaC AbA", "series": ["7 layers of H-MoTe₂: the stacking changes", "H-MoTe₂ in rhombohedral (ABC) stacking: the number of layers changes"], "method": "Plane-wave PAW DFT in VASP, with static nuclei and a dipole correction, for a free-standing stack. It's relaxed in r²SCAN+rVV10 at 380 eV and 12×12 k-points, and again in each of rev-vdW-DF2, optB86b-vdW and LDA, on that method's own lattice. The lattice is the lone layer's. HSE06-D3(BJ) gives single points on the r²SCAN+rVV10 structures, at 350 eV and 6×6 k-points. Levels are generalised Kohn–Sham ones, on the mesh and the lines of symmetry, or for HSE06 on its mesh and at the main method's edges and valleys. Spin–orbit coupling is left out unless it's named, and starts with spin were tried in r²SCAN+rVV10. Each layer's type of structure is assumed, and it may never have been made in that form. The stacking is chosen, and keeps its threefold symmetry. It needn't be the lowest. The FFT grids are set by hand, so that compared runs share them, and VASP warns wherever one is under its accurate size.", "definitions": "A stacking's letters are its planes' sites from the bottom, with capitals for the anions and a space between layers. Two layers are parallel if the sites run the same way from the first plane of each to its second. The binding energy is against the layers alone on the same lattice, per area of one interface, and a spacing is between the facing planes of atoms. The potential's step is the electrostatic potential in the vacuum above less that below, and so is positive where the dipole points up. An electron's vacuum level is that much higher below than above. The polarisation is the dipole per area, which is ε₀ times the step. The moved electrons are those that cross the middle of a gap as the layers are put together.", "known_errors": ["Against measurements, r²SCAN+rVV10's mean absolute error, as a share of their mean, is 16% for the steps of BN's and four dichalcogenides' parallel stacks of 2 to 6 layers (chiefly Wang et al., arXiv:2108.07659, and Cao et al., arXiv:2407.20303; 14 values, mostly too low; 18% in changes between like cases, with 13 of 16 the right way; mark met); 0.3% for hexagonal layers' lattice constants, against their bulk crystals' (11 values, mostly too high; 2.2% in changes between like cases, with 53 of 53 the right way; mark met); 1.6% for the distances between layers' middles, against their bulk crystals' (13 values, mostly too high; 3.4% in changes between like cases, with 67 of 67 the right way; mark met). The marks are our own, and were set beforehand.", "r²SCAN+rVV10's steps are 10% off measured ones in bilayers and 20% in thicker stacks, for BN and dichalcogenides. It puts MoS₂'s above those of WS₂, MoSe₂ and WSe₂, where the one study of all four puts it lowest.", "The LDA has no long-range dispersion. Its binding energies in an early sample of bilayers differ from r²SCAN+rVV10's by 34% (144 cases, mostly below, and 50% at worst).", "Band edges and gaps weren't checked against measurements. These methods' gaps, HSE06's included, are usually under a free layer's quasiparticle gap."], "layers": [{"layer": "H-MoTe₂", "structure": "trigonal prismatic (H)", "r²SCAN+rVV10": {"own_lattice_constant_A": 3.536, "strain_percent": 0.0, "size_of_its_own_step_V": 0.0}}], "each_layer_against_the_one_below": ["parallel", "parallel", "parallel", "parallel", "parallel", "parallel"], "lattice_constant_A": {"r²SCAN+rVV10": 3.536, "LDA": 3.465}, "spacings_from_the_bottom_A": {"r²SCAN+rVV10": [3.57, 3.561, 3.558, 3.558, 3.56, 3.57], "LDA": [3.332, 3.338, 3.34, 3.34, 3.34, 3.334]}, "potential's_step_mV": {"r²SCAN+rVV10": -317.7, "LDA": -418.0, "HSE06-D3(BJ)": -317.6}, "methods_agree_on_its_sign": "yes", "polarisation_pC_per_m": {"r²SCAN+rVV10": -2.813, "LDA": -3.701, "HSE06-D3(BJ)": -2.812}, "rise_of_the_mean_potential_at_the_atoms_from_each_layer_to_the_next_mV": {"r²SCAN+rVV10": [-44.6, -52.9, -53.4, -53.5, -53.5, -57.1], "LDA": [-54.8, -69.8, -69.6, -69.5, -69.5, -79.8], "HSE06": [-43.2, -53.0, -53.5, -53.5, -53.4, -59.1]}, "electrons_moved_up_across_each_gap_1e12_per_cm2": {"r²SCAN+rVV10": [1.44, 1.57, 1.58, 1.58, 1.57, 1.63]}, "gap_eV": {"r²SCAN+rVV10": 0.842, "LDA": 0.543, "HSE06": 1.171}, "valence_and_conduction_edges_against_the_vacuum_above_eV": {"r²SCAN+rVV10": [-5.062, -4.22], "LDA": [-5.076, -4.533], "HSE06": [-5.207, -4.036]}, "their_places": {"r²SCAN+rVV10": ["Γ, with 0%, 0%, 0%, 3%, 22%, 52% and 22% on the layers from the bottom", "0.60 of the way from Γ to K, with 29%, 40%, 22%, 7%, 2%, 0% and 0% on the layers from the bottom"], "HSE06": ["K, with 0%, 0%, 0%, 0%, 0%, 1% and 99% on the layers from the bottom", "0.60 of the way from Γ to K, with 27%, 40%, 23%, 8%, 2%, 0% and 0% on the layers from the bottom"]}, "r²SCAN+rVV10_structure": {"cell_A": [[3.0624, -1.7681, 0.0], [3.0624, 1.7681, 0.0], [0.0, 0.0, 59.0]], "fractional_positions": {"Te": "0.0000 0.0000 0.1054; 0.0000 0.0000 0.1664; 0.3333 0.3333 0.2269; 0.3333 0.3333 0.2879; 0.6667 0.6667 0.3483; 0.6667 0.6667 0.4092; 0.0000 0.0000 0.4695; 0.0000 0.0000 0.5305; 0.3333 0.3333 0.5908; 0.3333 0.3333 0.6518; 0.6667 0.6667 0.7121; 0.6667 0.6667 0.7731; 0.0000 0.0000 0.8336; 0.0000 0.0000 0.8946", "Mo": "0.3333 0.3333 0.1359; 0.6667 0.6667 0.2574; 0.0000 0.0000 0.3787; 0.3333 0.3333 0.5000; 0.6667 0.6667 0.6213; 0.0000 0.0000 0.7426; 0.3333 0.3333 0.8641"}}, "run_times": ["r²SCAN+rVV10 relaxation in VASP, 3 runs (3 atoms): 48 to 225 s each on 8 vCPUs (AMD EPYC, Intel Xeon).", "r²SCAN+rVV10 relaxation in VASP (21 atoms): 1,089 s on 32 vCPUs (Intel Xeon).", "r²SCAN+rVV10 single point and bands in VASP (21 atoms): 1,237 s on 32 vCPUs (AMD EPYC).", "rev-vdW-DF2 relaxation in VASP, 2 runs (3 atoms): 57 to 74 s each on 8 vCPUs (AMD EPYC).", "rev-vdW-DF2 relaxation in VASP (21 atoms): 561 s on 32 vCPUs (AMD EPYC).", "rev-vdW-DF2 single point and bands in VASP (21 atoms): 347 s on 32 vCPUs (Intel Xeon).", "rev-vdW-DF2 single point and bands with spin–orbit coupling in VASP (21 atoms): 2,075 s on 32 vCPUs (AMD EPYC).", "optB86b-vdW relaxation in VASP, 2 runs (3 atoms): 81 to 96 s each on 8 vCPUs (AMD EPYC).", "optB86b-vdW relaxation in VASP (21 atoms): 644 s on 32 vCPUs (AMD EPYC).", "optB86b-vdW single point and bands in VASP (21 atoms): 434 s on 32 vCPUs (AMD EPYC).", "LDA relaxation in VASP, 2 runs (3 atoms): 35 to 40 s each on 8 vCPUs (AMD EPYC).", "LDA relaxation in VASP (21 atoms): 647 s on 32 vCPUs (AMD EPYC).", "LDA single point and bands in VASP (21 atoms): 340 s on 32 vCPUs (AMD EPYC).", "r²SCAN+rVV10 single points with spin in VASP (21 atoms): 1,477 s on 32 vCPUs (AMD EPYC).", "r²SCAN+rVV10 single points of the layers, together and alone, in VASP (21 atoms): 729 s on 32 vCPUs (Intel Xeon).", "HSE06-D3(BJ) single point in VASP (21 atoms): 10,751 s on 32 vCPUs (Intel Xeon)."]}